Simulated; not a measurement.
{"series": "Core levels of the products of the adsorption of SiH3(NSi2H6) on metals with adsorbed O", "what_changes": "the metal, with its usual cover of O", "about": "These values are gathered from the members' own records, and the series may have further members that aren't given here. A pair of members is compared in the methods that have both. The methods disagree on it if two put it in opposite orders, each by more than any stated margin, and it's otherwise too close to tell if one is within that margin. Signs are counted likewise. A percentage is null where the mean size is within the margin. Agreement between methods doesn't show that they're right.", "quantities": [{"quantity": "Si 2p3/2 binding energy from the Fermi level, in eV", "methods_and_checks": ["Plane-wave PAW DFT in VASP 6.6.1, as the difference of total energies with and without a core hole, corrected on a surface for the hole's periodic images. Each functional takes the same structure, which r²SCAN+rVV10 in our DFT code relaxed, mostly from a learned potential's proposal. Each element's binding energies are tied to one measured line, so the functionals' agreement on their size shows little, and it's their changes between members that test them. The runs have a frozen core, and on our test molecules r²SCAN's 2p shifts of Al, Si, P and S were on average 6 to 7% larger than all-electron PySCF's, by up to 0.6 eV, and some metals' were off by as large a share or more. A small shift whose initial- and final-state parts nearly cancel can be off by a larger one. A member with unlike atoms of an element gives the sort that its note names. Unless the quantity names an element, that atom can be of another element from one member to the next, as the one that binds comes first. Outside metals each face has its own zero, its vacuum level, so a change of binding energy between faces includes that of their potentials, and spectra wouldn't show it as it stands. Members can differ in their site and coverage, and their own records have the known errors."], "members": [{"member": "Mo(110), with half a layer of O in threefold hollows (2×1)", "note": "2p3/2 of Si in H6NSi3, bonded to 2 H and N, and to Mo of the surface; its sort is unchecked against measurements", "r²SCAN": 99.88, "RPBE": 99.95, "PBEsol": 99.96}, {"member": "Ru(0001), with a quarter layer of O in hcp hollows (2×2)", "note": "2p3/2 of Si in H4NSi3, bonded to H and N, and to O and 2 Ru of the surface; its sort is unchecked against measurements", "r²SCAN": 100.98, "RPBE": 100.94, "PBEsol": 100.94}, {"member": "Ir(111), with a quarter layer of O in fcc hollows (2×2)", "note": "2p3/2 of Si in H4NSi3, bonded to H and N, and to 2 Ir of the surface; its sort is unchecked against measurements", "r²SCAN": 100.54, "RPBE": 100.53, "PBEsol": 100.54}], "agreement": {"margin": 0.1, "all methods": {"on_each_member's_sign": {"agree": 3, "disagree": 0}, "on_each_pair's_order": {"agree": 3, "disagree": 0}}, "RPBE against r²SCAN": {"on_each_member's_sign": {"agree": 3, "disagree": 0}, "on_each_pair's_order": {"agree": 3, "disagree": 0}, "mean_difference": 0.00667, "mean_absolute_difference_as_percent_of_the_mean_size": 0.0, "mean_absolute_difference_in_changes_between_members_as_percent_of_their_mean_size": 10.0}, "PBEsol against r²SCAN": {"on_each_member's_sign": {"agree": 3, "disagree": 0}, "on_each_pair's_order": {"agree": 3, "disagree": 0}, "mean_difference": 0.0133, "mean_absolute_difference_as_percent_of_the_mean_size": 0.0, "mean_absolute_difference_in_changes_between_members_as_percent_of_their_mean_size": 10.9}}}, {"quantity": "shift from free SiH3(NSi2H6)'s Si bonded to 3 H and N, in eV", "methods_and_checks": ["Plane-wave PAW DFT in VASP 6.6.1, as the difference of total energies with and without a core hole, corrected on a surface for the hole's periodic images. Each functional takes the same structure, which r²SCAN+rVV10 in our DFT code relaxed, mostly from a learned potential's proposal. Each element's binding energies are tied to one measured line, so the functionals' agreement on their size shows little, and it's their changes between members that test them. The runs have a frozen core, and on our test molecules r²SCAN's 2p shifts of Al, Si, P and S were on average 6 to 7% larger than all-electron PySCF's, by up to 0.6 eV, and some metals' were off by as large a share or more. A small shift whose initial- and final-state parts nearly cancel can be off by a larger one. A member with unlike atoms of an element gives the sort that its note names. Unless the quantity names an element, that atom can be of another element from one member to the next, as the one that binds comes first. Outside metals each face has its own zero, its vacuum level, so a change of binding energy between faces includes that of their potentials, and spectra wouldn't show it as it stands. Members can differ in their site and coverage, and their own records have the known errors."], "members": [{"member": "Mo(110), with half a layer of O in threefold hollows (2×1)", "note": "2p3/2 of Si in H6NSi3, bonded to 2 H and N, and to Mo of the surface; counted from free SiH3(NSi2H6)'s Si bonded to 3 H and N; its sort is unchecked against measurements", "r²SCAN": -2.19, "RPBE": -2.23, "PBEsol": -1.99}, {"member": "Ru(0001), with a quarter layer of O in hcp hollows (2×2)", "note": "2p3/2 of Si in H4NSi3, bonded to H and N, and to O and 2 Ru of the surface; counted from free SiH3(NSi2H6)'s Si bonded to 3 H and N; its sort is unchecked against measurements", "r²SCAN": -0.97, "RPBE": -1.12, "PBEsol": -0.86}, {"member": "Ir(111), with a quarter layer of O in fcc hollows (2×2)", "note": "2p3/2 of Si in H4NSi3, bonded to H and N, and to 2 Ir of the surface; counted from free SiH3(NSi2H6)'s Si bonded to 3 H and N; its sort is unchecked against measurements", "r²SCAN": -0.91, "RPBE": -1.09, "PBEsol": -0.83}], "agreement": {"margin": 0.1, "all methods": {"on_each_member's_sign": {"agree": 3, "disagree": 0}, "on_each_pair's_order": {"agree": 2, "disagree": 0, "too_close_to_tell": 1}}, "RPBE against r²SCAN": {"on_each_member's_sign": {"agree": 3, "disagree": 0}, "on_each_pair's_order": {"agree": 2, "disagree": 0, "too_close_to_tell": 1}, "mean_difference": -0.123, "mean_absolute_difference_as_percent_of_the_mean_size": 9.1, "mean_absolute_difference_in_changes_between_members_as_percent_of_their_mean_size": 10.9}, "PBEsol against r²SCAN": {"on_each_member's_sign": {"agree": 3, "disagree": 0}, "on_each_pair's_order": {"agree": 2, "disagree": 0, "too_close_to_tell": 1}, "mean_difference": 0.13, "mean_absolute_difference_as_percent_of_the_mean_size": 9.6, "mean_absolute_difference_in_changes_between_members_as_percent_of_their_mean_size": 9.4}}}, {"quantity": "N 1s binding energy from the Fermi level, in eV", "methods_and_checks": ["Plane-wave PAW DFT in VASP 6.6.1, as the difference of total energies with and without a core hole, corrected on a surface for the hole's periodic images. Each functional takes the same structure, which r²SCAN+rVV10 in our DFT code relaxed, mostly from a learned potential's proposal. Each element's binding energies are tied to one measured line, so the functionals' agreement on their size shows little, and it's their changes between members that test them. The runs have a frozen core, and on our test molecules r²SCAN's 2p shifts of Al, Si, P and S were on average 6 to 7% larger than all-electron PySCF's, by up to 0.6 eV, and some metals' were off by as large a share or more. A small shift whose initial- and final-state parts nearly cancel can be off by a larger one. A member with unlike atoms of an element gives the sort that its note names. Unless the quantity names an element, that atom can be of another element from one member to the next, as the one that binds comes first. Outside metals each face has its own zero, its vacuum level, so a change of binding energy between faces includes that of their potentials, and spectra wouldn't show it as it stands. Members can differ in their site and coverage, and their own records have the known errors."], "members": [{"member": "Mo(110), with half a layer of O in threefold hollows (2×1)", "note": "1s of N in H6NSi3, bonded to 3 Si; its sort is unchecked against measurements", "r²SCAN": 397.62, "RPBE": 397.65, "PBEsol": 397.78}, {"member": "Ru(0001), with a quarter layer of O in hcp hollows (2×2)", "note": "1s of N in H4NSi3, bonded to 3 Si, and to 2 Ru of the surface; its sort is unchecked against measurements", "r²SCAN": 397.3, "RPBE": 397.37, "PBEsol": 397.58}, {"member": "Ir(111), with a quarter layer of O in fcc hollows (2×2)", "note": "1s of N in H4NSi3, bonded to 3 Si, and to Ir of the surface; its sort is unchecked against measurements", "r²SCAN": 397.36, "RPBE": 397.42, "PBEsol": 397.6}], "agreement": {"margin": 0.1, "all methods": {"on_each_member's_sign": {"agree": 3, "disagree": 0}, "on_each_pair's_order": {"agree": 2, "disagree": 0, "too_close_to_tell": 1}}, "RPBE against r²SCAN": {"on_each_member's_sign": {"agree": 3, "disagree": 0}, "on_each_pair's_order": {"agree": 2, "disagree": 0, "too_close_to_tell": 1}, "mean_difference": 0.0533, "mean_absolute_difference_as_percent_of_the_mean_size": 0.0, "mean_absolute_difference_in_changes_between_members_as_percent_of_their_mean_size": 12.5}, "PBEsol against r²SCAN": {"on_each_member's_sign": {"agree": 3, "disagree": 0}, "on_each_pair's_order": {"agree": 2, "disagree": 0, "too_close_to_tell": 1}, "mean_difference": 0.227, "mean_absolute_difference_as_percent_of_the_mean_size": 0.1, "mean_absolute_difference_in_changes_between_members_as_percent_of_their_mean_size": 37.5}}}, {"quantity": "shift from free SiH3(NSi2H6)'s N bonded to 3 Si, in eV", "methods_and_checks": ["Plane-wave PAW DFT in VASP 6.6.1, as the difference of total energies with and without a core hole, corrected on a surface for the hole's periodic images. Each functional takes the same structure, which r²SCAN+rVV10 in our DFT code relaxed, mostly from a learned potential's proposal. Each element's binding energies are tied to one measured line, so the functionals' agreement on their size shows little, and it's their changes between members that test them. The runs have a frozen core, and on our test molecules r²SCAN's 2p shifts of Al, Si, P and S were on average 6 to 7% larger than all-electron PySCF's, by up to 0.6 eV, and some metals' were off by as large a share or more. A small shift whose initial- and final-state parts nearly cancel can be off by a larger one. A member with unlike atoms of an element gives the sort that its note names. Unless the quantity names an element, that atom can be of another element from one member to the next, as the one that binds comes first. Outside metals each face has its own zero, its vacuum level, so a change of binding energy between faces includes that of their potentials, and spectra wouldn't show it as it stands. Members can differ in their site and coverage, and their own records have the known errors."], "members": [{"member": "Mo(110), with half a layer of O in threefold hollows (2×1)", "note": "1s of N in H6NSi3, bonded to 3 Si; counted from free SiH3(NSi2H6)'s N bonded to 3 Si; its sort is unchecked against measurements", "r²SCAN": -1.16, "RPBE": -1.25, "PBEsol": -1.08}, {"member": "Ru(0001), with a quarter layer of O in hcp hollows (2×2)", "note": "1s of N in H4NSi3, bonded to 3 Si, and to 2 Ru of the surface; counted from free SiH3(NSi2H6)'s N bonded to 3 Si; its sort is unchecked against measurements", "r²SCAN": -1.36, "RPBE": -1.41, "PBEsol": -1.12}, {"member": "Ir(111), with a quarter layer of O in fcc hollows (2×2)", "note": "1s of N in H4NSi3, bonded to 3 Si, and to Ir of the surface; counted from free SiH3(NSi2H6)'s N bonded to 3 Si; its sort is unchecked against measurements", "r²SCAN": -0.8, "RPBE": -0.91, "PBEsol": -0.67}], "agreement": {"margin": 0.1, "all methods": {"on_each_member's_sign": {"agree": 3, "disagree": 0}, "on_each_pair's_order": {"agree": 2, "disagree": 0, "too_close_to_tell": 1}}, "RPBE against r²SCAN": {"on_each_member's_sign": {"agree": 3, "disagree": 0}, "on_each_pair's_order": {"agree": 3, "disagree": 0}, "mean_difference": -0.0833, "mean_absolute_difference_as_percent_of_the_mean_size": 7.5, "mean_absolute_difference_in_changes_between_members_as_percent_of_their_mean_size": 10.7}, "PBEsol against r²SCAN": {"on_each_member's_sign": {"agree": 3, "disagree": 0}, "on_each_pair's_order": {"agree": 2, "disagree": 0, "too_close_to_tell": 1}, "mean_difference": 0.15, "mean_absolute_difference_as_percent_of_the_mean_size": 13.6, "mean_absolute_difference_in_changes_between_members_as_percent_of_their_mean_size": 28.6}}}, {"quantity": "shift from the substrate's own line, of a surface atom that the species has changed, in eV", "methods_and_checks": ["Plane-wave PAW DFT in VASP 6.6.1, as the difference of total energies with and without a core hole, corrected on a surface for the hole's periodic images. Each functional takes the same structure, which r²SCAN+rVV10 in our DFT code relaxed, mostly from a learned potential's proposal. Each element's binding energies are tied to one measured line, so the functionals' agreement on their size shows little, and it's their changes between members that test them. The runs have a frozen core, and on our test molecules r²SCAN's 2p shifts of Al, Si, P and S were on average 6 to 7% larger than all-electron PySCF's, by up to 0.6 eV, and some metals' were off by as large a share or more. A small shift whose initial- and final-state parts nearly cancel can be off by a larger one. A member with unlike atoms of an element gives the sort that its note names. Unless the quantity names an element, that atom can be of another element from one member to the next, as the one that binds comes first. Outside metals each face has its own zero, its vacuum level, so a change of binding energy between faces includes that of their potentials, and spectra wouldn't show it as it stands. Members can differ in their site and coverage, and their own records have the known errors."], "members": [{"member": "Mo(110), with half a layer of O in threefold hollows (2×1)", "note": "3d5/2 of surface Mo bonded to H, O and 10 Mo, and to Si of the species; its sort is unchecked against measurements", "r²SCAN": 0.06, "RPBE": 0.04, "PBEsol": 0.02}, {"member": "Ru(0001), with a quarter layer of O in hcp hollows (2×2)", "note": "3d5/2 of surface Ru bonded to H and 9 Ru, and to N and Si of the species; its sort is unchecked against measurements", "r²SCAN": -0.08, "RPBE": -0.08, "PBEsol": -0.09}, {"member": "Ir(111), with a quarter layer of O in fcc hollows (2×2)", "note": "4f7/2 of surface Ir bonded to H and 9 Ir, and to Si of the species; its sort is unchecked against measurements", "r²SCAN": -0.07, "RPBE": -0.1, "PBEsol": -0.13}], "agreement": {"margin": 0.1, "all methods": {"on_each_member's_sign": {"agree": 0, "disagree": 0, "too_close_to_tell": 3}, "on_each_pair's_order": {"agree": 2, "disagree": 0, "too_close_to_tell": 1}}, "RPBE against r²SCAN": {"on_each_member's_sign": {"agree": 0, "disagree": 0, "too_close_to_tell": 3}, "on_each_pair's_order": {"agree": 2, "disagree": 0, "too_close_to_tell": 1}, "mean_difference": -0.0167, "mean_absolute_difference_as_percent_of_the_mean_size": null, "mean_absolute_difference_in_changes_between_members_as_percent_of_their_mean_size": null}, "PBEsol against r²SCAN": {"on_each_member's_sign": {"agree": 0, "disagree": 0, "too_close_to_tell": 3}, "on_each_pair's_order": {"agree": 2, "disagree": 0, "too_close_to_tell": 1}, "mean_difference": -0.0367, "mean_absolute_difference_as_percent_of_the_mean_size": null, "mean_absolute_difference_in_changes_between_members_as_percent_of_their_mean_size": null}}}]}